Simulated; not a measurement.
{"title": "On amorphous HfO₂ with 6.7 F per nm², one Hf atom takes 2 hfac in exchange for the surface's halide", "sort": "ligand exchange", "process": "A model of a step in thermal atomic layer etching. Materials and reagents are varied systematically, so this pair needn't be a known or workable etch.", "surface": "amorphous HfO₂ with 6.7 F per nm². The reacting atom is one of the top Hf atoms, chosen for its bonds to F. As prepared it has 5 F and 1 O as neighbours, of which 1 F is terminal. But the starting surface here is a rebuilt form that a search found, 0.21 eV below the prepared one in r²SCAN+rVV10, in which the Hf atom has 5 F and 1 O as neighbours. An O and an F beside that atom have traded sites.", "notation": "Each energy is that of its equation's right side less the left, so it's negative where energy is released. What isn't in square brackets is a gas. hfac is hexafluoroacetylacetonate.", "series": [{"series": "On fluorides and fluorinated surfaces, a metal atom takes 2 hfac in exchange for the surface's halide", "what_changes": "the surface", "here": "amorphous HfO₂ with 6.7 F per nm²"}, {"series": "On surfaces of HfO₂ that end in a halide, a metal atom takes 2 hfac in exchange for the surface's halide", "what_changes": "the face or the site", "here": "amorphous HfO₂ with 6.7 F per nm²"}, {"series": "On amorphous HfO₂ with 6.7 F per nm², one Hf atom takes 2 of an anionic ligand in exchange for the surface's halide", "what_changes": "the ligand", "here": "hfac"}, {"series": "On amorphous HfO₂ with 6.7 F per nm², one Hf atom takes one hfac after another", "what_changes": "their number", "here": 2}], "method": {"slab": "The slab was cut from a glass that the learned potential PET-MAD-S 1.6 quenched from the melt, and that r²SCAN+rVV10 relaxed to zero stress. Its lower part is held, and carries three split water molecules. That potential placed the water, and annealed the slab, and r²SCAN+rVV10 then chose among several forms. The top's F atoms took the places of the hydroxyls from four split water molecules. For this record DFT relaxed all but the 49 held atoms of the slab's 97 (Hf₂₈H₆O₅₅F₈), in a periodic cell of 11.05 by 10.82 Å at 92° (1.19 nm²) that is 32.5 Å high.", "dft": "Plane-wave PAW DFT in our DFT code, with a cutoff of 570 eV (around which the plane waves fade out), the Γ point alone, Gaussian smearing of 0.02 eV and a dipole correction. Each gas is one molecule in a box, at the same cutoff. Structures were converged on r²SCAN+rVV10's own forces, to 0.03 eV/Å unless a doubt says otherwise, by our optimiser, in which a learned potential only chooses the next point. Each energy is then a single point with a search for lower electronic states, magnetic ones included. The values in HSE06-D3(BJ), rev-vdW-DF2, RPBE and ωB97M-V are such single points on r²SCAN+rVV10's structures, and not those methods' own minima or saddles. RPBE has no dispersion term, so can put a state that dispersion binds, as it does a large adsorbed molecule, far too high.", "search": "Each changed surface was searched with the potential PET-MAD-S 1.6, learned from r²SCAN without spin, with D3(BJ) added, in 144 to 528 relaxations from random starts, short hot dynamics, ligands placed anew and hops of anions. Only forms in which every ligand is whole and bonded to the reacting atom, and no other metal atom has moved by over 1.6 Å, were counted. Those counts include a deeper search, from new starts and with more moves of anions, for the surface with 2 hfac on its Hf atom and 2 F fewer and the surface without its Hf atom and 4 F. The vacancy was also searched without the limit on moves, which gained 0.1 eV at most. More starts were then made from these states' forms and their relatives' (with other ligands, or more or fewer, on this slab or a like one), and most were first relaxed and ranked with a second learned potential. Such a start led DFT to the given form of [the starting surface]. This record's counts and times leave out that ranking, and the starts that weren't kept. Molecules' shapes and spins were searched with the learned potential OrbMol-v2. DFT relaxed the lowest one or few of each, and its own lowest is given. A lower form may exist."}, "known_errors": ["This sort missed our check against the temperatures at which chlorosilanes and TiCl₄ begin to etch fluoride powders, which tests only an order. Over 17 cases, the energy of an atom's whole removal from one flat face in r²SCAN+rVV10 put 28 of 38 like pairs (74%) in the measured order, where the mark was 75% and chance gives 50%. Those cases rest on seven slabs, and no other ligand or sort of surface was tested.", "A search with twice the effort and another seed led DFT to a form of one of the changed surfaces over 0.1 eV lower in 11 of 46 repeated cases (by up to 1.33 eV). Those repeats were made without any deeper search. On halides, slabs with 1.5 to 2.1 times the atoms changed 12 cases' energies by 0.076 eV on average (2.1% of their mean size), and by at most 0.22. VASP, on the same structures and where it found the same total moments, changed 26 cases' energies by 0.035 eV on average (1.3% of their mean size), and by at most 0.18. A finer k-mesh changed 24 cases' energies by 0.007 eV on average (0.2% of their mean size), and by at most 0.08.", "With two or more ligands on the atom, one search alone can miss a far lower form. ", "Molecules and crystals passed our check of the changes between like cases, against measured or tabulated enthalpies, which include the vibrations that these energies lack. r²SCAN+rVV10's mean errors, with their shares of the enthalpies' mean size, were 0.17 eV (5%) for 19 sublimations of halides, 0.10 eV (9%) for 13 gaseous dimers and adducts, 0.31 eV (33%) for 9 gas reactions that each exchange two to four F for Cl (half of it from InF₃ alone) and 0.33 eV (35%) for 4 reactions that form gaseous acetylacetonates. In the first two groups its values mostly lie above the enthalpies. On r²SCAN+rVV10's structures the four shares were 4, 8, 50 and 52% in HSE06-D3(BJ); 11, 10, 39 and 46% in rev-vdW-DF2; 43, 42, 41 and 53% in RPBE; 4, 5, 35 and 24% in ωB97M-V.", "Energies are electronic ones, extrapolated to no smearing, with no zero-point, thermal or entropy terms and no spin–orbit coupling. They hold for this slab and coverage, and the slab's size wasn't varied for this case.", "These are differences between minima. No barrier was calculated, nor any decomposition of the ligands, and each gas is the one written molecule, though some would condense or form larger ones."], "doubts": ["This is one patch of 1.2 nm² of one glass, whose sites differ from each other and from other patches'.", "Some of these results are doubtful; see the notes after them."], "values": [{"quantity": "energy to take up the last ligand from its acid", "definition": "[the surface with 1 hfac on its Hf atom and 1 F fewer] + Hhfac → [the surface with 2 hfac on its Hf atom and 2 F fewer] + HF", "eV": {"r²SCAN+rVV10": -0.21, "HSE06-D3(BJ)": -0.14, "rev-vdW-DF2": -0.04, "RPBE": 0.88, "ωB97M-V": -0.24}, "agreement": "The 4 methods with dispersion agree on the sign, and span 0.20 eV, or 95% of r²SCAN+rVV10's value. RPBE, without dispersion, has the opposite sign to r²SCAN+rVV10."}, {"quantity": "energy for the atom to leave with its ligands", "definition": "[the surface with 2 hfac on its Hf atom and 2 F fewer] → [the surface without its Hf atom and 4 F] + HfF₂(hfac)₂", "eV": {"r²SCAN+rVV10": 4.55, "HSE06-D3(BJ)": 4.15, "rev-vdW-DF2": 3.36, "RPBE": 0.07, "ωB97M-V": 4.77}, "agreement": "The 4 methods with dispersion agree on the sign, and span 1.41 eV, or 31% of r²SCAN+rVV10's value. RPBE, without dispersion, has the same sign as r²SCAN+rVV10."}, {"quantity": "energy for the atom to leave as its plain halide", "definition": "[the starting surface] → [the surface without its Hf atom and 4 F] + HfF₄", "eV": {"r²SCAN+rVV10": 4.53, "HSE06-D3(BJ)": 4.27, "rev-vdW-DF2": 3.63, "RPBE": 1.97, "ωB97M-V": 4.66}, "agreement": "The 4 methods with dispersion agree on the sign, and span 1.03 eV, or 23% of r²SCAN+rVV10's value. RPBE, without dispersion, has the same sign as r²SCAN+rVV10."}, {"quantity": "energy of the whole removal from this site", "definition": "[the starting surface] + 2 Hhfac → [the surface without its Hf atom and 4 F] + HfF₂(hfac)₂ + 2 HF", "eV": {"r²SCAN+rVV10": 4.0, "HSE06-D3(BJ)": 3.82, "rev-vdW-DF2": 3.34, "RPBE": 2.29, "ωB97M-V": 4.03}, "agreement": "The 4 methods with dispersion agree on the sign, and span 0.69 eV, or 17% of r²SCAN+rVV10's value. RPBE, without dispersion, has the same sign as r²SCAN+rVV10."}], "notes": ["In the search for the surface with 1 hfac on its Hf atom and 1 F fewer, the learned potential met a form 0.18 eV below its own lowest, in which a ligand was no longer bonded to the reacting atom, and which DFT didn't calculate. That form was passed over, so the state may be metastable.", "With 1 hfac, 1 of the surface's own O has changed site. That state's energy includes this, on which the methods can differ much.", "With 2 hfac, 1 of the surface's own O has changed site. That state's energy includes this, on which the methods can differ much.", "Around the vacancy, 1 of the surface's own O has changed site. That state's energy includes this, on which the methods can differ much."], "states": {"about": "All of these are r²SCAN+rVV10's, unless a key names another method. An atom's number is its place in the cell, and a bonded neighbour is any atom within about 1.3 times the sum of the covalent radii. A slab's gap and edges are those of the whole thin slab at its k-points, surface states and underside included, so they aren't the material's own. Where a molecule has no bound empty level, its LUMO is a state of its box. The dipole is the whole cell's, and is positive where its positive end is on top. Numbers differ from state to state. Positions are those of the reacting atom, its ligands and their bonded neighbours, or of the atoms around a vacancy, with the vacuum along +z.", "each": [{"state": "the starting surface", "formula": "Hf₂₈H₆O₅₅F₈", "other_starts_relaxed_by_dft_lie_higher_by_eV": [0.21], "bonded_neighbours_Å": {"Hf55": "F97 1.88, F72 2.07, F94 2.12, F96 2.16, F95 2.20, O81 1.94"}, "bonds_that_tie_it_to_the_surface_Å": {"Hf55": [1.94, 2.07, 2.12, 2.16, 2.2]}, "bader_charges_e": {"Hf55": 2.83}, "gap_eV": {"r²SCAN+rVV10": 4.42, "HSE06-D3(BJ)": 5.53}, "band_edges_from_the_vacuum_eV": {"r²SCAN+rVV10": {"highest_filled": -7.47, "lowest_empty": -3.05}, "HSE06-D3(BJ)": {"highest_filled": -8.19, "lowest_empty": -2.66}}, "dipole_e_Å": -0.63, "positions_Å": "Hf55 4.42 5.08 17.03; F72 5.22 3.18 17.17; O81 6.02 6.02 16.47; F94 3.00 6.65 17.15; F95 2.74 3.65 16.98; F96 3.51 5.46 15.11; F97 4.49 5.29 18.90"}, {"state": "the surface with 1 hfac on its Hf atom and 1 F fewer", "formula": "Hf₂₈C₅H₇O₅₇F₁₃", "other_starts_relaxed_by_dft_lie_higher_by_eV": [0.09, 0.09, 0.22], "bonded_neighbours_Å": {"Hf55": "O80 2.00, O97 2.11, O51 2.45, F70 2.05, F94 2.13, F95 2.17, F93 2.23, F96 2.23"}, "bonds_that_tie_it_to_the_surface_Å": {"Hf55": [2.0, 2.05, 2.13, 2.17, 2.23, 2.23, 2.45]}, "ligands'_bonds_to_metal_atoms_Å": ["hfac: O97–Hf55 2.11, O109–Hf71 2.17"], "rise_from_its_starting_place_Å": -0.6, "bader_charges_e": {"Hf55": 2.84, "O97": -1.23, "O109": -1.25, "sum over the ligands": -0.74}, "gap_eV": {"r²SCAN+rVV10": 2.45, "HSE06-D3(BJ)": 3.5}, "dipole_e_Å": -0.19}, {"state": "the surface with 2 hfac on its Hf atom and 2 F fewer", "formula": "Hf₂₈C₁₀H₈O₅₉F₁₈", "other_starts_relaxed_by_dft_lie_higher_by_eV": [0.08, 0.09, 0.12], "bonded_neighbours_Å": {"Hf55": "O81 1.94, O122 2.13, O96 2.14, F70 2.06, F95 2.13, F94 2.17, F72 2.18"}, "bonds_that_tie_it_to_the_surface_Å": {"Hf55": [1.94, 2.06, 2.13, 2.17, 2.18]}, "ligands'_bonds_to_metal_atoms_Å": ["hfac: O96–Hf55 2.14, O108–Hf71 2.21", "hfac: O110–Hf79 2.12, O122–Hf55 2.13"], "rise_from_its_starting_place_Å": -0.06, "bader_charges_e": {"Hf55": 2.84, "O96": -1.24, "O108": -1.24, "O110": -1.26, "O122": -1.24, "sum over the ligands": -1.54}, "gap_eV": {"r²SCAN+rVV10": 2.31, "HSE06-D3(BJ)": 3.35}, "band_edges_from_the_vacuum_eV": {"r²SCAN+rVV10": {"highest_filled": -6.41, "lowest_empty": -4.1}, "HSE06-D3(BJ)": {"highest_filled": -7.1, "lowest_empty": -3.75}}, "dipole_e_Å": 0.06, "positions_Å": "Hf55 4.48 5.42 16.97; F70 6.47 5.04 16.59; Hf71 7.41 6.56 15.37; F72 4.79 3.26 17.14; Hf79 1.85 3.31 15.09; O81 3.31 5.17 15.44; F94 2.96 6.95 17.17; F95 5.35 6.99 15.84; O96 5.20 6.70 18.51; C97 5.29 7.83 19.05; C98 4.04 8.38 19.77; F99 4.38 8.96 20.94; F100 3.46 9.32 19.01; F101 3.15 7.43 20.02; C102 6.43 8.63 19.05; C103 7.51 8.31 18.23; C104 8.74 9.25 18.36; F105 9.78 8.79 17.67; F106 9.11 9.41 19.63; F107 8.43 10.49 17.88; O108 7.60 7.38 17.42; H109 6.45 9.52 19.65; O110 1.95 2.95 17.18; C111 1.43 2.66 18.28; C112 0.22 1.71 18.21; F113 0.61 0.46 17.95; F114 -0.60 2.11 17.21; F115 -0.49 1.70 19.34; C116 1.87 3.11 19.51; C117 2.88 4.08 19.61; C118 3.35 4.44 21.03; F119 3.50 3.33 21.78; F120 2.45 5.22 21.64; F121 4.52 5.08 21.01; O122 3.41 4.71 18.67; H123 1.43 2.73 20.42"}, {"state": "Hhfac", "formula": "C₅H₂O₂F₆", "bonded_neighbours_Å": {"H1": "O14 1.01"}, "bader_charges_e": {"H1": 0.65, "O14": -1.16}}, {"state": "HF", "formula": "HF", "bonded_neighbours_Å": {"H1": "F2 0.92"}, "bader_charges_e": {"H1": 0.72, "F2": -0.72}}, {"state": "the surface without its Hf atom and 4 F", "formula": "Hf₂₇H₆O₅₅F₄", "other_starts_relaxed_by_dft_lie_higher_by_eV": [0.21, 0.35, 0.42], "bonded_neighbours_Å": {"F92": "Hf82 1.91", "Hf82": "F92 1.91, O81 1.96, O67 1.99, O76 2.11, O54 2.18", "Hf77": "O23 2.00, O51 2.01, O73 2.07, O76 2.15, O53 2.24, O64 2.26", "Hf72": "O23 1.98, O57 1.99, O51 2.07, O65 2.08, F80 2.23, F75 2.34", "Hf70": "F69 1.89, O55 2.01, O78 2.05, O60 2.07, O66 2.11", "Hf24": "O44 2.00, O64 2.01, O25 2.02, O51 2.08, O10 2.11, O79 2.23", "O79": "Hf48 1.99, Hf38 2.20, Hf24 2.23", "Hf38": "O34 1.99, O29 2.05, O10 2.09, O55 2.13, O79 2.20, O83 2.29, O44 2.34"}, "gap_eV": {"r²SCAN+rVV10": 4.35, "HSE06-D3(BJ)": 5.45}, "dipole_e_Å": -0.44, "positions_Å": "Hf24 4.00 3.95 12.77; Hf38 6.21 5.76 11.69; Hf70 7.59 6.55 15.21; Hf72 4.60 1.57 15.97; Hf77 2.01 3.12 15.26; O79 4.14 6.14 12.36; Hf82 1.89 7.03 15.51; F92 3.17 6.84 16.91"}, {"state": "HfF₂(hfac)₂", "formula": "HfC₁₀H₂O₄F₁₄", "bonded_neighbours_Å": {"Hf1": "F3 1.89, F2 1.89, O30 2.09, O16 2.09, O4 2.20, O18 2.20"}, "bader_charges_e": {"Hf1": 2.81, "F2": -0.7, "F3": -0.7, "O4": -1.22, "O16": -1.22, "O18": -1.22, "O30": -1.22}, "homo_lumo_gap_eV": {"r²SCAN+rVV10": 3.33, "HSE06-D3(BJ)": 4.17}, "positions_Å": "Hf1 8.13 10.56 8.05; F2 8.10 10.43 6.16; F3 6.39 10.01 8.55; O4 8.73 10.68 10.16; C5 9.61 10.05 10.81; C6 9.94 10.67 12.17; F7 10.44 11.90 11.98; F8 8.83 10.79 12.91; F9 10.83 9.96 12.86; C10 10.28 8.89 10.39; C11 9.98 8.32 9.17; C12 10.65 7.00 8.76; F13 9.71 6.07 8.55; F14 11.48 6.54 9.71; F15 11.34 7.17 7.64; O16 9.18 8.77 8.29; H17 10.99 8.43 11.05; O18 10.14 11.45 7.98; C19 10.55 12.58 8.35; C20 12.08 12.68 8.44; F21 12.52 11.81 9.37; F22 12.64 12.35 7.28; F23 12.50 13.90 8.79; C24 9.77 13.69 8.67; C25 8.39 13.62 8.58; C26 7.54 14.87 8.84; F27 6.72 14.65 9.87; F28 6.80 15.15 7.77; F29 8.29 15.94 9.13; O30 7.70 12.60 8.29; H31 10.24 14.62 8.95"}, {"state": "HfF₄", "formula": "HfF₄", "bonded_neighbours_Å": {"Hf1": "F5 1.89, F2 1.89, F4 1.89, F3 1.89"}, "bader_charges_e": {"Hf1": 2.78, "F5": -0.69}}]}, "notes_on_the_results": {"doubts": ["In the surface with 2 hfac on its Hf atom and 2 F fewer the ligands come within 3.0 Å of their periodic images, so its energy is that of a crowded layer."]}, "run_times": ["r²SCAN+rVV10 relaxation in our DFT code, with the learned potential PET-MAD choosing the steps, 20 runs (92 to 123 atoms): 44 to 239 s each on 16 vCPUs (AMD EPYC, AMD EPYC 9755, Intel Xeon).", "r²SCAN+rVV10 single point in our DFT code, with a search for lower electronic states, 20 runs (92 to 123 atoms): 86 to 278 s each on 16 vCPUs (AMD EPYC, AMD EPYC 9755, Intel Xeon).", "search for low forms with the learned potential PET-MAD and D3(BJ), 6 runs (92 to 123 atoms): 970 to 3,118 s each on 16 vCPUs (AMD EPYC, Intel Xeon).", "search for low forms with the learned potential PET-MAD and D3(BJ), 2 runs (92 to 97 atoms): 1,340 to 1,864 s each on 32 vCPUs (AMD EPYC, Intel Xeon).", "rev-vdW-DF2 single point in our DFT code, with a search for lower electronic states, 5 runs (92 to 123 atoms): 58 to 135 s each on 16 vCPUs (AMD EPYC, AMD EPYC 9755, Intel Xeon 6975P-C).", "RPBE single point in our DFT code, with a search for lower electronic states, 5 runs (92 to 123 atoms): 41 to 106 s each on 16 vCPUs (AMD EPYC, AMD EPYC 9755, Intel Xeon 6975P-C).", "HSE06-D3(BJ) single point in our DFT code, with a search for lower electronic states, 3 runs (97 to 123 atoms): 20 to 23 s each on one H100.", "ωB97M-V single point in our DFT code, with a search for lower electronic states (97 atoms): 52 s on one H100.", "ωB97M-V single point in our DFT code, with a search for lower electronic states, 3 runs (92 to 123 atoms): 46 to 53 s each on one H200.", "search for a molecule's low forms with the learned potential OrbMol-v2, 4 runs (2 to 31 atoms): 16 to 145 s each on 8 vCPUs (AMD EPYC, Intel Xeon).", "r²SCAN+rVV10 relaxation of a molecule in our DFT code, with the learned potential OrbMol-v2 choosing the steps, 4 runs (2 to 31 atoms): 12 to 43 s each on 16 vCPUs (AMD EPYC).", "r²SCAN+rVV10 single point of a molecule in our DFT code, with a search for lower electronic states, 2 runs (15 to 31 atoms): 29 to 65 s each on 16 vCPUs (AMD EPYC).", "rev-vdW-DF2 single point of a molecule in our DFT code, with a search for lower electronic states, 2 runs (15 to 31 atoms): 20 to 54 s each on 16 vCPUs (AMD EPYC).", "RPBE single point of a molecule in our DFT code, with a search for lower electronic states, 2 runs (15 to 31 atoms): 13 to 28 s each on 16 vCPUs (AMD EPYC).", "HSE06-D3(BJ) single point of a molecule in our DFT code, with a search for lower electronic states, 3 runs (5 to 31 atoms): 11 to 19 s each on one H200.", "ωB97M-V single point of a molecule in our DFT code, with a search for lower electronic states, 2 runs (15 to 31 atoms): 22 to 55 s each on one H200.", "r²SCAN+rVV10 single point of a molecule in our DFT code, with a search for lower electronic states, 2 runs (2 to 5 atoms): 32 to 57 s each on 8 vCPUs (AMD EPYC).", "rev-vdW-DF2 single point of a molecule in our DFT code, with a search for lower electronic states, 2 runs (2 to 5 atoms): 18 to 22 s each on 8 vCPUs (AMD EPYC).", "RPBE single point of a molecule in our DFT code, with a search for lower electronic states, 2 runs (2 to 5 atoms): 9 to 11 s each on 8 vCPUs (AMD EPYC).", "HSE06-D3(BJ) single point of a molecule in our DFT code, with a search for lower electronic states (2 atoms): 19 s on 8 vCPUs (AMD EPYC).", "ωB97M-V single point of a molecule in our DFT code, with a search for lower electronic states (2 atoms): 66 s on 8 vCPUs (AMD EPYC).", "HSE06-D3(BJ) single point in our DFT code, with a search for lower electronic states (92 atoms): 20 s on one H200.", "ωB97M-V single point of a molecule in our DFT code, with a search for lower electronic states (5 atoms): 17 s on one H100.", "HSE06-D3(BJ) single point in our DFT code, with a search for lower electronic states (92 atoms): 822 s on 16 vCPUs (AMD EPYC 9755).", "ωB97M-V single point in our DFT code, with a search for lower electronic states (92 atoms): 2,588 s on 16 vCPUs (AMD EPYC)."]}